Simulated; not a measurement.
{"formula": "MnTiVS4", "space_group": "Cm", "property": "relaxed structure and formation energy", "method": {"name": "r²SCAN", "program": "dft", "known_error": "On magnetic metals in our tests, it missed measured formation enthalpies by 0.08 eV per atom and volumes by 2% on average. Its competing phases and elements may have used any of our builds. Put on one zero, their energies agreed within 0.13 meV per atom in nine of ten, but about one magnetic run in fifty ended in another state."}, "notes": ["A learned potential took the relaxation's first steps, and DFT finished it. No distortion of lower symmetry was looked for, except any that an order of spins or orbitals brings, so the crystal may be unstable against one.", "The hull is built from a list of measured and predicted phases of these elements, in the same method. Most of those were relaxed by a learned potential and then loosely by DFT, which in a few left the potential's cell as it was.", "In our tests the cohesive energies of 22 transition metals missed by 0.4 eV per atom on average, and a compound carries its elements' errors in proportion.", "A label such as S1 counts that element's sites, in the structure's order.", "Our list of phases has no other structure of this formula, so none was compared.", "r²SCAN can give a metal moments that are too large, or that the real one lacks, and can choose the wrong order."], "caution": "Some of these results are doubtful; see the notes after them.", "values": {"formation_energy_eV_per_atom": -1.319, "energy_above_hull_meV_per_atom": 50, "cohesive_energy_eV_per_atom": 4.8, "band_gap_eV": 0.0, "states_at_fermi_level_per_eV_per_atom": 0.14, "unenhanced_sommerfeld_coefficient_mJ_per_K2_per_mol_of_atoms": 0.33, "density_g_per_cm3": 3.79, "volume_Å3_per_atom": 17.66, "magnetic_order": "antiferromagnetic", "kind_of_order_is_decided_in_this_method": true, "net_moment_μB_per_formula_unit": 0.0, "dimensions_of_bonding": 3, "is_polar": true, "nearest_neighbours_Å": {"Ti–S": 2.38, "Mn–S": 2.42, "V–S": 2.42}, "neighbours": {"Mn": "6 S (2 at 2.42, 2 at 2.56 and 2 at 2.59 Å) and 1 V at 2.99 Å [MnS₆ octahedron, angles 82 to 99°]", "Ti": "6 S at 2.38 to 2.55 Å and 1 V at 2.98 Å [TiS₆ octahedron, angles 84 to 96°]", "V": "6 S (1 at 2.42, 2 at 2.48 and 3 at 2.50 Å), 1 Ti at 2.98 Å and 1 Mn at 2.99 Å [VS₆ octahedron]", "S1": "2 V at 2.50 Å, 2 Ti at 2.51 Å and 1 Mn at 2.56 Å", "S2": "2 V at 2.48 Å, 1 Ti at 2.55 Å and 2 Mn at 2.59 Å", "S3": "1 Ti at 2.38 Å, 2 Mn at 2.42 Å and 1 V at 2.42 Å", "S4": "2 Ti at 2.42 Å, 1 V at 2.50 Å and 1 Mn at 2.56 Å"}, "shortest_distances_of_other_pairs_Å": {"Mn–Ti": 3.35, "Mn–Mn": 3.48, "Ti–Ti": 3.48, "V–V": 3.48}, "lowest_mixture_of_other_formulas": [{"formula": "Ti4VS8", "space_group": "C2/m", "share_of_atoms": 0.464, "formation_energy_eV_per_atom": -1.557, "structure_is_by_analogy": true}, {"formula": "MnS", "space_group": "F-43m", "share_of_atoms": 0.286, "formation_energy_eV_per_atom": -1.12, "structure_is_from": "the Materials Project"}, {"formula": "V3S4", "space_group": "C2/m", "share_of_atoms": 0.25, "formation_energy_eV_per_atom": -1.304, "structure_is_from": "the Materials Project"}], "energy_above_that_mixture_meV_per_atom": 50}, "structure": {"cell": {"a": 12.837, "b": 3.483, "c": 6.253, "beta": 117.85}, "sites": [["Mn", "2a", 0, 0, 0], ["Ti", "2a", 0.475, 0, 0.4321], ["V", "2a", 0.7369, 0, 0.7156], ["S", "2a", 0.101, 0, 0.7313], ["S", "2a", 0.3663, 0, 0.6841], ["S", "2a", 0.614, 0, 0.2809], ["S", "2a", 0.8521, 0, 0.1663]], "relaxed_in": "r²SCAN", "before_relaxation": {"source": "a calculated one from the Open Quantum Materials Database", "space_group": "Cm", "cell": {"a": 12.498, "b": 3.314, "c": 5.899, "beta": 116}, "sites": [["Mn", "2a", 0, 0, 0], ["Ti", "2a", 0.4822, 0, 0.3794], ["V", "2a", 0.738, 0, 0.6847], ["S", "2a", 0.1033, 0, 0.717], ["S", "2a", 0.3819, 0, 0.6793], ["S", "2a", 0.6292, 0, 0.2296], ["S", "2a", 0.8499, 0, 0.1258]]}}, "notes_on_the_results": {"notes": ["The states at the Fermi level are averaged over about 0.1 eV. Its bands overlap so little that this average may be what gives it most of them, so they and the Sommerfeld coefficient are only rough.", "The crystal's relaxation moved far from the starting structure.", "Through its 6 S, Mn shares a face with 1 V, edges with 2 Mn and 4 Ti, and corners with 6 V. Through its 6 S, Ti shares a face with 1 V, edges with 4 Mn and 2 Ti, and corners with 6 V. Through its 6 S, V shares faces with 1 Mn and 1 Ti, edges with 2 V, and corners with 6 Mn and 6 Ti.", "The formation energy is relative to antiferromagnetic δ-Mn (lower in r²SCAN than its usual form), ω-Ti (lower in r²SCAN than its usual form), bcc V and orthorhombic S₈.", "The MnS in the mixture lies 45 meV per atom below its usual form, which is in space group Fm-3m (COD 9008675).", "Any gap is under 0.05 eV, as the valence and conduction bands touch or nearly do.", "Its bands, in r²SCAN, touch or overlap only slightly, and that functional can close a real gap."]}, "run_times": {"relaxation_and_ground_state": ["The learned potential PET-OMat, first guess at the structure, which DFT may not use (7 atoms): 13 s on 4 vCPUs (AMD EPYC).", "r²SCAN single point, 6 runs (7 atoms, spin-polarised): from 11 s (80 k-points) to 23 s (240 k-points, light settings) on 4 vCPUs (AMD EPYC), summing to 1.9 min.", "r²SCAN single point, 24 runs (spin-polarised): from 6 s (14 atoms, 120 k-points, light settings) to 33 s (14 atoms, 384 k-points) on 16 vCPUs (AMD EPYC), summing to 5.4 min.", "r²SCAN relaxation, 4 runs (spin-polarised): from 10 s (7 atoms, 288 k-points, 2 steps) to 74 s (14 atoms, 180 k-points, 7 steps) on 16 vCPUs (AMD EPYC), summing to 3.0 min.", "r²SCAN single point (14 atoms, 180 k-points, spin-polarised, light settings): 2.0 min on 16 vCPUs (AMD EPYC).", "r²SCAN single point with band energies, 2 runs (14 atoms, 384 k-points, spin-polarised): 29 s (bands at 38 k-points) and 74 s (bands at 484 k-points) on 16 vCPUs (AMD EPYC).", "Together these used 3.4 vCPU-hours."]}}